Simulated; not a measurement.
{"formula": "Mg3ZnO4", "space_group": "Cm", "property": "point defect", "of": {"defect": "Co on Mg's site", "site": ["Mg", "2a", 0.2488, 0, 0.915]}, "method": {"name": "HSE06 supercell at one k-point, with the atoms held where r²SCAN left them after a search in PBEsol, and corrected for its size", "program": "VASP 6.6.1, with our DFT code for the band gap and the permittivities, and pydefect 0.10.1 for the correction", "known_error": "Twelve levels of V to Ni in five semiconductors, none an oxide or halide, lay 0.2 eV too near the valence band on average and up to 0.75."}, "notes": ["Where Co has a partly filled d or f shell, its levels are less sure, since its structures and spins are r²SCAN's, and a hybrid too can misplace such a shell.", "Only the nearest neighbours are listed, so longer bonds may be left out.", "The remaining notes are on the crystal's structure and ground state.", "The gap in r²SCAN is typically 20 to 30% too narrow, by our tests."], "caution": "Some of these results are doubtful; see the notes after them.", "values": {"host_band_gap_eV": 4.32, "stable_charges": [1, 0], "transition_levels": [{"charges": "+1/0", "above_valence_band_eV": 1.51, "below_conduction_band_eV": 2.81}]}, "structure": {"cell": {"a": 11.656, "b": 3.274, "c": 5.655, "beta": 119}, "sites": [["Mg", "2a", 0, 0, 0], ["Mg", "2a", 0.2488, 0, 0.915], ["Mg", "2a", 0.498, 0, 0.5028], ["Zn", "2a", 0.7461, 0, 0.4172], ["O", "2a", 0.0554, 0, 0.723], ["O", "2a", 0.3032, 0, 0.3046], ["O", "2a", 0.5503, 0, 0.2197], ["O", "2a", 0.8053, 0, 0.8086]], "relaxed_in": "r²SCAN", "starting_structure": "an ordered model of a disordered alloy, made by putting other elements into a structure from the Materials Project or the Crystallography Open Database and relaxing it with the learned potential PET-OMat"}, "ground_state": {"method": "r²SCAN", "program": "our DFT code", "energy_above_hull_meV_per_atom": 82, "magnetic_order": "none"}, "notes_on_the_results": {"notes": ["Charges from +3 to −1 were calculated, in a supercell of 72 atoms whose images lie 9.8 Å apart. There, at one mean-value k-point, away from Γ, VASP relaxed 26 defect structures with PBEsol, and then, with r²SCAN, the best at each charge that the defect held. A relaxation stops, often at its first step in the second functional, once it is predicted to gain under 4 meV more in the first or 8 meV in the second, and that gain is counted. One that runs out of steps may have up to 50 meV left. The size correction (after Kumagai and Oba) uses a static permittivity of 5.9 to 7.2 by axis. Of three sites it is on the one that is lowest at a charge of +1, by 0.07 and 0.11 eV in PBEsol. Its other charges were started only there, and on another site its levels may differ.", "VASP then ran HSE06 on three of the defect's structures and on the perfect cell, with the atoms held. Those are the states that were stable in r²SCAN or might become so, and the hybrid hasn't tested any other charge. The valence-band top is the perfect cell's highest level, moved by r²SCAN's step from its k-point to the true top, and the gap of 4.3 eV is HSE06's by our DFT code.", "As the Fermi level rises through the gap, the defect's charge goes from +1 to 0. (+1/0) lies 1.51 eV above the valence-band top and 2.81 eV below the conduction-band bottom. No negative state was found to be stable in the gap.", "Counting from the valence-band top, the study from r²SCAN's energies, in the same gap, has (+2/+1) at 0.39 eV; (+1/0) at 1.96 eV.", "At a charge of +1, with four unpaired electrons and 81% of the atoms' spin on one Co, it has 4 O at 1.87 to 1.91 Å, where Mg had 4 O at 1.97 Å. At a charge of 0, with three unpaired electrons and 93% of the atoms' spin on one Co, it has 4 O at 1.99 Å, where Mg had 4 O at 1.97 Å.", "HSE06 often makes so wide a gap too narrow, by a few tenths of an eV or, in the widest, by over 2 eV, so levels may lie further from one edge or both than is given, and one just inside the true gap may be missed.", "The remaining notes are on the crystal's structure and ground state.", "Another structure of this formula, one from the Materials Project in space group Pm-3m, lies 60 meV per atom below the crystal."]}, "run_times": {"this_property": ["Our DFT code, r²SCAN single point (8 atoms, 96 k-points): 5 s on 4 vCPUs (AMD EPYC).", "Our DFT code, HSE06 single point (8 atoms, 48 k-points): 14 s on 16 vCPUs (AMD EPYC).", "Our DFT code, r²SCAN single point with band energies (8 atoms, 225 k-points, bands at 4 k-points): 7 s on 4 vCPUs (AMD EPYC).", "Our DFT code, r²SCAN DFPT Γ-point phonons, permittivity and Born charges with their ground state (8 atoms, 96 k-points, further k-points of its own for the field's response): 18 s on 16 vCPUs (Intel Xeon).", "pydefect, finite-size charge corrections, 28 runs: 2 to 3 s each on 4 vCPUs, summing to 67 s.", "Its runs, timed or not, include those on the perfect crystal, and the semilocal search for the defect's structures."]}}